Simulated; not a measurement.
{"title": "Later ligand exchange, on amorphous InGaZnO₄ with 6.9 OH per nm²: first SiH₂(NEt₂)₂ binds at O–H and loses NEt₂ as HNEt₂; and in this step the grafted group loses NEt₂ as HNEt₂ to another O–H", "sort": "later ligand exchange", "process": "Steps of this sort occur in a precursor's half-cycle of atomic layer deposition. These molecules and this surface are one of many combinations that were calculated for comparison, and need not be a working process.", "equation": "O–H* + O–SiH₂(NEt₂)* → (O)₂SiH₂* + HNEt₂", "notation": "A star marks what is bound to the surface. The atoms before a grafted atom count the surface's hydrogens that its ligands have taken, and it may be bonded to more. NEt₂ is diethylamido.", "surface": "amorphous InGaZnO₄ with 6.9 OH per nm², carrying the product of O–H* + SiH₂(NEt₂)₂ → O–SiH₂(NEt₂)* + HNEt₂. Its Si atom is bonded to one O of the face's own", "molecules": ["SiH₂(NEt₂)₂, bis(diethylamino)silane (BDEAS)", "HNEt₂, diethylamine"], "series": [{"series": "on several surfaces: first SiH₂(NEt₂)₂ binds at X–H and loses NEt₂ as HNEt₂; and in this step the grafted group loses NEt₂ as HNEt₂ to another X–H", "what_changes": "the surface", "here": "amorphous InGaZnO₄ with 6.9 OH per nm²"}, {"series": "on amorphous InGaZnO₄ with 6.9 OH per nm²: first SiH₂L₂ binds at O–H and loses L as HL; and in this step the grafted group loses L as HL to another O–H", "what_changes": "the ligand L", "here": "NEt₂"}, {"series": "on amorphous InGaZnO₄ with 6.9 OH per nm²: SiH₂(NEt₂)₂ loses one NEt₂ after another, the first as it arrives from the gas", "what_changes": "the number of ligands already lost", "here": 1}], "method": {"slab": "The slab was cut from a glass that the learned potential PET-MAD-S 1.6 quenched from the melt, and that r²SCAN+rVV10 relaxed to zero stress. Its lower part is held, and carries three split water molecules. That potential placed the water, and annealed the slab, and r²SCAN+rVV10 then chose among several forms. This is one patch of 1.2 nm² of one glass, whose sites differ from each other and from other patches'. For this record DFT relaxed all but the 49 held atoms of the slab's 122 (Ga₁₂In₁₂Zn₁₂SiC₄H₂₅NO₅₅), in a periodic cell of 10.83 by 10.76 Å at 88° (1.16 nm²) that is 30 Å high.", "dft": "Plane-wave PAW DFT in our DFT code, with a cutoff of 540 eV (around which the plane waves fade out), the Γ point alone, Gaussian smearing of 0.01 eV and a dipole correction. Each gas is one molecule in a box, at the same cutoff. Structures were converged on r²SCAN+rVV10's own forces, to 0.03 eV/Å unless a doubt says otherwise, by our optimiser, in which a learned potential only chooses the next point. Each energy is then a single point with a search for lower electronic states, magnetic ones included. The values in HSE06-D3(BJ), rev-vdW-DF2, RPBE and ωB97M-V are such single points on r²SCAN+rVV10's structures, and not those methods' own minima or saddles. RPBE has no dispersion term, so can put a state that dispersion binds, as it does a large adsorbed molecule, far too high.", "search": "Paths were searched with the potential PET-MAD (PET-MAD-S 1.6, learned from r²SCAN without spin), with D3(BJ) added. From 11 choices of reacting atoms it relaxed 224 poses with the bonds half made, tried to climb from 33 of them to saddles, and drove the bonds from 20 other starts, and found 28 paths, repeats included. The choices were of these sorts: at an OH bonded to one Ga and one In, with that group's own hydrogen; at an OH bonded to one Ga, with that group's own hydrogen; at an OH bonded to two Zn, with that group's own hydrogen; at an OH bonded to two Zn, with the proton of a neighbour, an OH bonded to one Ga; at an OH bonded to one Ga and one In, with the proton of a neighbour, an OH bonded to one Ga and one In; at an OH bonded to one Ga, with the proton of a neighbour, an OH bonded to two Zn; at an O atom bonded to two Ga and one In, with the proton of a neighbour, an OH bonded to one Ga and one In; at an O atom bonded to three Ga, with the proton of a neighbour, an OH bonded to one Ga and one In; and 1 more. A second learned potential made 182 further searches for saddles. 7 of the lowest paths were then tried in DFT. The record gives one that runs downhill from the gas if there is one, and otherwise the lowest, preferring those without side reactions. Each saddle has a negative curvature in DFT, and was followed down on both sides. A lower path, or another reaction altogether, may exist.", "zero_point_terms": "They are harmonic, from the vibrations of 18 atoms at and around the reacting bonds, with all the others held. Each is for r²SCAN+rVV10's own states, and needn't suit a method whose value is between others. None is given for a value whose free molecule isn't wholly among those atoms.", "warnings": "The optimiser's points go through the program's interface for dynamics, which can warn of a trajectory's energy whenever the search jumps to an unrelated structure. A real change of electronic state at a given structure shows against its single point, and is then listed as a doubt."}, "known_errors": ["This sort of step missed our check against measurements. Against 4 measured apparent activation energies, of silanes with silica's OH and of water with Al–CH₃, with zero-point terms added, r²SCAN+rVV10 was off by 0.27 eV on average (31% of their mean size), and too low in 2. On the same structures the error was 0.26 eV (30%) in HSE06-D3(BJ), 0.28 eV (33%) in rev-vdW-DF2, 0.48 eV (56%) in RPBE. Of 5 differences over 0.3 eV between those cases, r²SCAN+rVV10 had the right sign in 3, and was off by 0.45 eV (55%) on average. One reference was measured in supercritical CO₂, and one is our slope through two measured rates. No barrier of a metal precursor, or on a nitride, was checked. As a rough test of energies, one molecule's ligand exchanges in r²SCAN+rVV10 released this share of a whole cycle's measured heat, which includes the film's condensation: 72% for Al₂O₃.", "In 97 random steps of this kind, searched with one potential, a second search with twice the tries found a path more than 0.1 eV lower, or one with no barrier, in 16, where barriers averaged 0.9 eV. Three slower ones hadn't ended, and neither search can find a mechanism that wasn't among its routes.", "On our structures, mostly of non-metals, VASP's single points repeated 133 of r²SCAN+rVV10's barriers to 0.008 eV on average (1% of their mean size), and 159 reaction energies to 0.012 eV (1%). A finer k-mesh moved such values by under 0.01 eV on average (under 1%), and by 0.17 eV at most.", "Energies are electronic ones, extrapolated to no smearing, with no zero-point, thermal or entropy terms and no spin–orbit coupling. They hold for this slab and coverage, and the slab's size wasn't varied for this case."], "doubts": ["Some of these results are doubtful; see the notes after them."], "reacting_bonds": {"site_and_mechanism": "at an O atom bonded to two Ga and one In, with the proton of a neighbour, an OH bonded to one Ga and one In", "bonds_to_form": ["H104–N110", "Si105–O77"], "bonds_to_break": ["O76–H104"], "bonds_free_to_break_or_stay": ["Si105–N110"]}, "outcome": "One saddle was found on the path. The path's largest rise is from the surface before the step to the products apart.", "values": [{"quantity": "barrier", "definition": "The energy of the saddle less that of the surface before the step.", "eV": {"r²SCAN+rVV10": 0.83, "HSE06-D3(BJ)": 0.87, "rev-vdW-DF2": 0.74, "RPBE": 0.87, "ωB97M-V": 0.87}, "agreement": "The slab's 4 methods with dispersion span 0.13 eV, or 16% of r²SCAN+rVV10's value.", "zero_point_term_to_add_eV": {"r²SCAN+rVV10": 0.04}}, {"quantity": "reverse barrier", "definition": "The energy of the saddle less that of the path's end.", "eV": {"r²SCAN+rVV10": 0.22, "HSE06-D3(BJ)": 0.19, "rev-vdW-DF2": 0.07, "RPBE": -0.23, "ωB97M-V": 0.15}, "agreement": "The slab's 4 methods with dispersion span 0.15 eV, or 68% of r²SCAN+rVV10's value. RPBE, without dispersion, has the opposite sign to r²SCAN+rVV10.", "zero_point_term_to_add_eV": {"r²SCAN+rVV10": -0.02}}, {"quantity": "largest rise", "definition": "Each method's own largest rise from one state to a later one, between the reactants and the products, among the states that it calculated. In r²SCAN+rVV10 it's from the surface before the step to the products apart.", "eV": {"r²SCAN+rVV10": 1.61, "HSE06-D3(BJ)": 1.68, "rev-vdW-DF2": 1.49, "RPBE": 1.09, "ωB97M-V": 1.65}, "agreement": "The slab's 4 methods with dispersion span 0.19 eV, or 12% of r²SCAN+rVV10's value."}, {"quantity": "reaction energy", "definition": "The energy of the products apart less that of the surface before the step. It's negative where the step releases energy. The surface after was relaxed from this path's end, and may not be in its lowest form.", "eV": {"r²SCAN+rVV10": 1.61, "HSE06-D3(BJ)": 1.68, "rev-vdW-DF2": 1.49, "RPBE": 0.74, "ωB97M-V": 1.65}, "agreement": "The slab's 4 methods with dispersion agree on the sign, and span 0.19 eV, or 12% of r²SCAN+rVV10's value. RPBE, without dispersion, has the same sign as r²SCAN+rVV10."}, {"quantity": "reaction energy to the lowest product found", "definition": "The same equation's energy, to the lowest product of a separate search over sites and conformers, which a learned potential proposed and DFT relaxed. No path to that product was calculated. This case's series take this value. Its route or site, before it relaxed: at an OH bonded to one Ga, with the proton of a neighbour, an OH bonded to two Zn. In it O61 is bonded to H98, Zn75 and Zn60; O97 is bonded to Si105 and Ga83; H98 is bonded to O61; Si105 is bonded to H107, H106, O97 and O66.", "eV": {"r²SCAN+rVV10": 0.17, "HSE06-D3(BJ)": 0.24, "rev-vdW-DF2": 0.2, "RPBE": -0.67, "ωB97M-V": 0.2}, "agreement": "The slab's 4 methods with dispersion agree on the sign, and span 0.07 eV, or 41% of r²SCAN+rVV10's value. RPBE, without dispersion, has the opposite sign to r²SCAN+rVV10."}, {"quantity": "reaction energy before anything leaves", "definition": "The energy of the path's end less that of the surface before the step.", "eV": {"r²SCAN+rVV10": 0.61, "HSE06-D3(BJ)": 0.68, "rev-vdW-DF2": 0.68, "RPBE": 1.09, "ωB97M-V": 0.72}, "agreement": "The slab's 4 methods with dispersion agree on the sign, and span 0.11 eV, or 18% of r²SCAN+rVV10's value. RPBE, without dispersion, has the same sign as r²SCAN+rVV10.", "zero_point_term_to_add_eV": {"r²SCAN+rVV10": 0.06}}, {"quantity": "desorption energy of what leaves", "definition": "The energy of the products apart less that of the path's end. It includes the surface's relaxation afterwards, and no barrier to it was searched for.", "eV": {"r²SCAN+rVV10": 1.0, "HSE06-D3(BJ)": 1.0, "rev-vdW-DF2": 0.81, "RPBE": -0.35, "ωB97M-V": 0.93}, "agreement": "The slab's 4 methods with dispersion agree on the sign, and span 0.19 eV, or 19% of r²SCAN+rVV10's value. RPBE, without dispersion, has the opposite sign to r²SCAN+rVV10."}], "notes": ["No rate is given, since the barrier or the vibrations that were calculated don't support one."], "states": {"about": "All of these are r²SCAN+rVV10's, unless a key names another method. An atom's number is its place in the cell, and a bonded neighbour is any atom within about 1.3 times the sum of the covalent radii, which at a saddle can be a mere contact. Energies count from the surface before the step, with any arriving gas far away. An imaginary wavenumber is from DFT's curvature along a direction that the optimiser's model gave, so its size is a lower limit. Stiff vibrations are the harmonic ones above 1300 cm⁻¹, of the atoms around the reacting bonds alone. A slab's gap and edges are those of the whole thin slab at its k-points, surface states and underside included, so they aren't the material's own. Where a molecule has no bound empty level, its LUMO is a state of its box. The dipole is the whole cell's, and is positive where its positive end is on top.", "in_order": [{"state": "the surface before the step", "is": "a minimum", "energy_eV": 0.0, "lengths_Å": {"H104–N110": 1.97, "Si105–O77": 3.28, "O76–H104": 0.99, "Si105–N110": 1.72}, "bonded_neighbours_Å": {"O76": "H104 0.99, Ga65 1.87, In63 2.17", "O77": "Ga70 1.85, Ga65 1.92, In59 2.17", "H104": "O76 0.99", "Si105": "H107 1.49, H106 1.50, O66 1.62, N110 1.72", "N110": "C111 1.47, C109 1.47, Si105 1.72"}, "bader_charges_e": {"O76": -1.29, "O77": -1.3, "H104": 0.61, "Si105": 3.05, "N110": -1.53}, "gap_eV": {"r²SCAN+rVV10": 1.89, "HSE06-D3(BJ)": 3.02}, "band_edges_from_the_vacuum_eV": {"r²SCAN+rVV10": {"highest_filled": -5.59, "lowest_empty": -3.7}, "HSE06-D3(BJ)": {"highest_filled": -6.42, "lowest_empty": -3.4}}, "dipole_e_Å": -0.18}, {"state": "the path's start", "is": "a minimum", "energy_eV": 0.0, "lengths_Å": {"H104–N110": 1.97, "Si105–O77": 3.27, "O76–H104": 0.99, "Si105–N110": 1.72}}, {"state": "the saddle", "is": "a saddle", "energy_eV": 0.83, "lengths_Å": {"H104–N110": 1.04, "Si105–O77": 2.04, "O76–H104": 1.84, "Si105–N110": 1.98}, "angles_deg": {"O76–H104–N110": 142, "Si105–N110–H104": 93, "N110–Si105–O77": 149}, "imaginary_wavenumber_per_cm": 68, "bonded_neighbours_Å": {"O76": "Ga65 1.79, In63 2.06", "O77": "Ga70 1.87, Ga65 2.14, Si105 2.04, In59 2.52", "H104": "N110 1.04", "Si105": "H107 1.48, H106 1.50, O66 1.63, O77 2.04, N110 1.98", "N110": "H104 1.04, C111 1.48, C109 1.49, Si105 1.98"}, "bader_charges_e": {"O76": -1.29, "O77": -1.4, "H104": 0.46, "Si105": 3.04, "N110": -1.27}, "gap_eV": {"r²SCAN+rVV10": 1.87, "HSE06-D3(BJ)": 2.99}, "dipole_e_Å": -0.02}, {"state": "the path's end", "is": "a minimum", "energy_eV": 0.61, "lengths_Å": {"H104–N110": 1.05, "Si105–O77": 1.77, "O76–H104": 1.66, "Si105–N110": 2.03}, "bonded_neighbours_Å": {"O76": "Ga65 1.77, In63 2.05", "O77": "Si105 1.77, Ga70 1.81, In59 2.34", "H104": "N110 1.05", "Si105": "H107 1.49, H106 1.53, O66 1.63, O77 1.77, N110 2.03, Ga65 2.98", "N110": "H104 1.05, C111 1.48, C109 1.49, Si105 2.03"}, "bader_charges_e": {"O76": -1.26, "O77": -1.46, "H104": 0.48, "Si105": 3.1, "N110": -1.26}, "gap_eV": {"r²SCAN+rVV10": 1.9, "HSE06-D3(BJ)": 3.03}, "dipole_e_Å": -0.14, "other_bonds_since_the_reactants": "Ga65–H106 formed, and Ga65–O77 parted"}, {"state": "the surface after the step", "is": "a minimum", "lengths_Å": {"Si105–O77": 1.68}, "stiff_vibrations_per_cm": [2184, 2264], "bonded_neighbours_Å": {"O76": "Ga65 1.74, In63 2.05", "O77": "Si105 1.68, Ga70 1.84, In59 2.59", "Si105": "H107 1.47, H106 1.49, O66 1.62, O77 1.68"}, "bader_charges_e": {"O76": -1.23, "O77": -1.51, "Si105": 3.08}, "gap_eV": {"r²SCAN+rVV10": 1.85, "HSE06-D3(BJ)": 2.99}, "band_edges_from_the_vacuum_eV": {"r²SCAN+rVV10": {"highest_filled": -6.19, "lowest_empty": -4.34}, "HSE06-D3(BJ)": {"highest_filled": -7.03, "lowest_empty": -4.04}}, "dipole_e_Å": -0.59, "other_bonds_since_the_reactants": "Ga65–O77 parted"}, {"state": "the leaving gas", "is": "a molecule of C₄H₁₁N", "lengths_Å": {"H104–N110": 1.02}, "bonded_neighbours_Å": {"H104": "N110 1.02", "N110": "H104 1.02, C111 1.45, C109 1.45"}, "bader_charges_e": {"H104": 0.33, "N110": -1.04}, "homo_lumo_gap_eV": {"r²SCAN+rVV10": 5.15, "HSE06-D3(BJ)": 5.58}}]}, "structures": {"about": "Positions in Å of the reacting groups and the atoms that hold them, with the vacuum along +z. The slab is periodic in its plane, so two bonded atoms may be printed a cell apart. The minima and saddles are r²SCAN+rVV10's.", "the path's start": "In59 6.53 1.25 13.60; In63 1.55 2.56 16.09; Ga65 4.74 3.25 14.78; O66 7.28 5.92 17.88; Ga70 8.41 3.37 15.00; O76 3.63 3.15 16.29; O77 6.62 2.91 14.99; H104 3.83 3.80 17.01; Si105 6.06 4.92 17.51; H106 5.71 5.15 16.07; H107 6.46 3.52 17.77; C108 3.87 7.42 18.95; C109 3.69 6.25 18.00; N110 4.54 5.08 18.31; C111 4.38 4.51 19.65; C112 2.98 3.97 19.91; H113 4.90 7.78 18.95; H114 3.58 7.16 19.97; H115 3.22 8.25 18.64; H116 2.65 5.93 17.98; H117 3.94 6.56 16.98; H118 5.10 3.70 19.75; H119 4.64 5.25 20.42; H120 2.23 4.76 19.86; H121 2.72 3.20 19.19; H122 2.94 3.53 20.91", "the saddle": "In59 6.57 1.32 13.58; In63 1.69 2.58 16.11; Ga65 4.54 3.26 14.77; O66 7.43 5.12 17.32; Ga70 8.46 3.43 14.98; O76 3.64 3.19 16.32; O77 6.62 3.20 15.26; H104 3.94 4.51 17.57; Si105 6.10 4.28 16.90; H106 5.36 5.06 15.86; H107 6.11 2.99 17.62; C108 5.42 7.18 19.04; C109 4.51 6.43 18.08; N110 4.70 4.96 18.12; C111 4.65 4.36 19.47; C112 3.33 4.60 20.18; H113 6.46 6.86 18.91; H114 5.14 7.03 20.08; H115 5.37 8.25 18.81; H116 3.46 6.67 18.28; H117 4.71 6.74 17.05; H118 4.81 3.29 19.33; H119 5.49 4.74 20.05; H120 3.16 5.65 20.39; H121 2.50 4.24 19.56; H122 3.31 4.06 21.13", "the path's end": "In59 6.57 1.39 13.63; In63 1.32 2.45 16.19; Ga65 4.04 3.26 14.79; O66 7.43 4.92 17.07; Ga70 8.74 3.42 15.00; O76 3.28 3.05 16.38; O77 7.02 2.95 15.32; H104 4.05 4.08 17.42; Si105 6.28 3.83 16.67; H106 5.28 4.36 15.63; H107 6.22 2.62 17.53; C108 5.40 6.95 18.60; C109 4.59 6.05 17.68; N110 4.85 4.60 17.88; C111 4.86 4.16 19.29; C112 3.53 4.38 19.99; H113 6.46 6.70 18.56; H114 5.07 6.89 19.63; H115 5.30 7.99 18.27; H116 3.52 6.25 17.81; H117 4.83 6.27 16.63; H118 5.11 3.10 19.28; H119 5.68 4.68 19.81; H120 3.27 5.44 20.06; H121 2.73 3.87 19.44; H122 3.56 3.97 21.00"}, "notes_on_the_results": {"doubts": ["The step draws O66 and O77, which are to hold Si105, from 4.2 to 2.7 Å apart. Its energies include any strain of that, and may be far lower at a closer pair.", "This path's product lies 1.4 eV above the lowest that was found in r²SCAN+rVV10, so the rise to it is this path's alone, and the step's may be far lower."]}, "run_times": ["search for the lowest product with the learned potential PET-MAD and D3(BJ), 2 runs (122 to 138 atoms): 854 to 879 s each on 16 vCPUs (AMD EPYC).", "first guesses at the step's saddles with the learned potential PET-MAD and D3(BJ), 2 runs (122 to 138 atoms): 392 to 709 s each on 16 vCPUs (AMD EPYC, Intel Xeon).", "relaxations with a learned potential, and not DFT, 2 runs (106 to 122 atoms): 26 to 57 s each on one shared H100.", "checks of the proposed structures with the learned potential PET-MAD and D3(BJ), 3 runs (122 to 138 atoms): 83 to 225 s each on 8 vCPUs (AMD EPYC).", "r²SCAN+rVV10 relaxation in our DFT code, with the learned potential PET-MAD choosing the steps, 9 runs (105 to 122 atoms): 46 to 105 s each on 16 vCPUs (AMD EPYC, Intel Xeon).", "r²SCAN+rVV10 single point in our DFT code, with a search for lower electronic states, 12 runs (105 to 122 atoms): 62 to 220 s each on 16 vCPUs (AMD EPYC, Intel Xeon, Intel Xeon 6975P-C).", "r²SCAN+rVV10 relaxation of a molecule in our DFT code, with the learned potential PET-MAD choosing the steps (33 atoms): 34 s on 16 vCPUs (AMD EPYC).", "r²SCAN+rVV10 single point of a molecule in our DFT code, with a search for lower electronic states (33 atoms): 33 s on 16 vCPUs (AMD EPYC).", "search for the step's paths with the learned potential PET-MAD and D3(BJ) (122 atoms): 7,296 s on 16 vCPUs (AMD EPYC).", "searches for saddles and their ends with a learned potential, and not DFT, 3 runs (122 atoms): 48 to 337 s each on one shared H100.", "turning groups about their bonds, with no energies: 3 s on 4 vCPUs (AMD EPYC).", "r²SCAN+rVV10 search for saddles and their ends in our DFT code, with the learned potential PET-MAD choosing the steps, 2 runs (122 atoms): 406 to 2,112 s each on 16 vCPUs (AMD EPYC, Intel Xeon).", "r²SCAN+rVV10 relaxation of a molecule in our DFT code, with the learned potential PET-MAD choosing the steps, 2 runs (16 atoms): 45 to 61 s each on 8 vCPUs (AMD EPYC, Intel Xeon).", "r²SCAN+rVV10 single point of a molecule in our DFT code, with a search for lower electronic states, 2 runs (16 atoms): 56 to 66 s each on 8 vCPUs (AMD EPYC, Intel Xeon).", "rev-vdW-DF2 single point in our DFT code, with a search for lower electronic states, 2 runs (106 to 122 atoms): 41 to 51 s each on 16 vCPUs (AMD EPYC).", "RPBE single point in our DFT code, with a search for lower electronic states, 2 runs (106 to 122 atoms): 37 to 49 s each on 16 vCPUs (AMD EPYC, Intel Xeon).", "HSE06-D3(BJ) single point in our DFT code, with a search for lower electronic states, 2 runs (106 to 122 atoms): 17 to 20 s each on one H100.", "ωB97M-V single point in our DFT code, with a search for lower electronic states, 2 runs (106 to 122 atoms): 37 to 41 s each on one H100.", "rev-vdW-DF2 single point of a molecule in our DFT code, with a search for lower electronic states (16 atoms): 130 s on 8 vCPUs (Intel Xeon).", "RPBE single point of a molecule in our DFT code, with a search for lower electronic states (16 atoms): 25 s on 8 vCPUs (Intel Xeon).", "HSE06-D3(BJ) single point of a molecule in our DFT code, with a search for lower electronic states (16 atoms): 72 s on 8 vCPUs (Intel Xeon).", "ωB97M-V single point of a molecule in our DFT code, with a search for lower electronic states (16 atoms): 197 s on 8 vCPUs (Intel Xeon).", "rev-vdW-DF2 single points on 3 structures in our DFT code, with a search for lower electronic states (122 atoms): 424 s on 16 vCPUs (Intel Xeon).", "RPBE single points on 3 structures in our DFT code, with a search for lower electronic states (122 atoms): 104 s on 16 vCPUs (AMD EPYC).", "HSE06-D3(BJ) single points on 3 structures in our DFT code, with a search for lower electronic states (122 atoms): 44 s on one H100.", "ωB97M-V single points on 3 structures in our DFT code, with a search for lower electronic states (122 atoms): 82 s on one H100.", "r²SCAN+rVV10 force constants by finite differences in our DFT code, 4 runs (106 to 122 atoms): 485 to 2,112 s each on 16 vCPUs (AMD EPYC, Intel Xeon).", "r²SCAN+rVV10 force constants by finite differences in our DFT code (16 atoms): 663 s on 8 vCPUs (Intel Xeon)."]}